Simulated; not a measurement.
{"formula": "BiAlBr6", "space_group": "P-1", "property": "Bader charges", "method": {"name": "r²SCAN+rVV10, with Bader's analysis of the density", "program": "our DFT code", "known_error": "In our tests on over 100 crystals, our DFT code's and VASP's mean charges of an element differed by 0.01 e in the median, and by about 0.3 e at most, in perchlorates, where our DFT code's match a calculation with all the electrons."}, "notes": ["Sites are numbered by element in the order of the structure's list, and are given only where an element's atoms differ by 0.05 e or more.", "A Bader charge is not an oxidation state: in a salt it's usually smaller, and in an alloy it also counts how the atoms share the space.", "Our own script averages the atoms' charges, and gives any maximum of the density on a bond between two like atoms of a non-metal or metalloid to those atoms.", "The values leave out spin–orbit coupling.", "The remaining notes are on the crystal's structure and ground state.", "Without spin–orbit coupling, the gap in r²SCAN+rVV10 of a compound of Pb, Bi or Po can be far wider than the real one, as it is in PbTe and Bi₂Te₃.", "With spin–orbit coupling a gap in r²SCAN+rVV10 is usually too narrow, so it needn't be nearer the real one than the gap without."], "structure": {"cell": {"a": 7.604, "b": 7.715, "c": 9.662, "alpha": 103.99, "beta": 102.38, "gamma": 100.58}, "sites": [["Bi", "2i", 0.0196, 0.1968, 0.2075], ["Al", "2i", 0.2253, 0.3198, 0.6563], ["Br", "2i", 0.0869, 0.7588, 0.4597], ["Br", "2i", 0.2033, 0.9328, 0.0936], ["Br", "2i", 0.2102, 0.469, 0.1444], ["Br", "2i", 0.3194, 0.6314, 0.7926], ["Br", "2i", 0.3186, 0.1559, 0.8154], ["Br", "2i", 0.3672, 0.2589, 0.464]], "relaxed_in": "r²SCAN+rVV10", "starting_structure": "a measured one from the Crystallography Open Database"}, "values": {"mean_charges_e": {"Bi": 1.51, "Al": 2.36, "Br": -0.64}, "charges_of_unlike_sites_e": {"Br1": -0.77, "Br2": -0.46, "Br3": -0.45, "Br4": -0.72, "Br5": -0.76, "Br6": -0.71}, "mean_basin_volumes_Å3": {"Bi": 23.1, "Al": 5.3, "Br": 38.1}}, "ground_state": {"method": "r²SCAN+rVV10", "program": "our DFT code", "energy_above_hull_meV_per_atom": 1, "magnetic_order": "none"}, "run_times": {"this_property": ["Our DFT code, r²SCAN+rVV10 single point with Bader charges (16 atoms, 96 k-points): 18 s on 16 vCPUs (AMD EPYC)."]}}